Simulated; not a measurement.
{"formula": "NiRh5Pt4", "space_group": "P4/mmm", "property": "optical response and colour of a metal", "method": {"name": "r²SCAN", "program": "dft", "known_error": "In our tests on 21 metals, its reflectance near 633 nm missed the measured one by 4 percentage points in the median, but by 19 to 28 in copper, TiN and AuAl₂, and in an earlier test by 38 in VN."}, "notes": ["The spectrum is that of independent particles, without local fields or spin–orbit coupling. The free electrons' damping isn't calculated, but taken as 0.1 eV. The transitions between bands are smeared by 0.1 eV, and their lifetimes, which would smooth peaks and dips, are left out.", "A reflectance is a flat surface's at normal incidence, and the colour is that of its mirror reflection in daylight. They and ε are means over polarisations. The film is free-standing and has that mean ε, and the sunlight is AM1.5G. The sphere is far smaller than the wavelength, and a value for a range is a mean over photon energy.", "These are the figures of the magnetic order that is given, and can change much with that order. The plasma energy and colour can be far off if the moments are false.", "The lowest plasmon is taken as the first energy at which ε₁ rises through zero with an ε₂ under 2, or under 5 if that zero is sharp.", "The remaining notes are on the crystal's structure and ground state.", "r²SCAN can give a metal moments that are too large, or that the real one lacks, and can choose the wrong order."], "caution": "The crystal's structure or ground state is in some doubt; see the notes after the results.", "structure": {"cell": {"a": 2.726, "c": 18.984}, "sites": [["Ni", "1a", 0, 0, 0], ["Rh", "1d", 0.5, 0.5, 0.5], ["Rh", "2h", 0.5, 0.5, 0.0885], ["Rh", "2h", 0.5, 0.5, 0.2945], ["Pt", "2g", 0, 0, 0.1922], ["Pt", "2g", 0, 0, 0.3973]], "relaxed_in": "r²SCAN", "starting_structure": "a calculated one from the Alexandria database"}, "values": {"unscreened_plasma_energy_of_free_electrons_eV": 6.28, "least_unscreened_plasma_energy_over_polarisations_eV": 5.17, "polarisation_of_plasmon_and_onset": "across c", "lowest_plasmon_eV": null, "interband_onset_eV": null, "reflectance_percent": {"450 nm": 75, "550 nm": 77, "633 nm": 80, "650 nm": 80}, "permittivity_at_633_nm": {"ε1": -28, "ε2": 25}, "interband_ε2": {"0.5 eV": 229, "0.75 eV": 100, "1 eV": 63, "1.25 eV": 45, "1.5 eV": 36, "2 eV": 24, "3 eV": 13, "5 eV": 4.2}, "plasmonic_quality_−ε1/ε2_at_633_nm": 1.1, "colour_CIELAB": {"L*": 91, "a*": 1, "b*": 2, "C*": 3}, "sunlight_absorbed_by_an_opaque_piece_percent": 18, "daylight_through_a_10_nm_film_percent": 14, "width_of_hyperbolic_range_eV": 0.0, "absorption_of_a_small_sphere_in_water_um2_per_um3": {"400 to 700 nm": 8.5, "700 to 1350 nm": 1.6}, "mean_interband_ε2_from_800_to_2500_nm": 80}, "ground_state": {"method": "r²SCAN", "program": "dft", "energy_above_hull_meV_per_atom": 44, "magnetic_order": "ferrimagnetic", "kind_of_order_is_decided_in_this_method": false}, "notes_on_the_results": {"notes": ["The free electrons' plasma energy is 6.28 eV (6.8 across c and 5.2 along c). The plasmon is given for light polarised across c, where the crystal conducts best. That polarisation's ε₁ first rises through zero at 8.32 eV, but with an ε₂ of 2.5 that is too damped to count as a plasmon. With such a loss a zero counts only if its width is under a fifth of its energy, and this one's width is 6.17 eV. That polarisation has no plasmon up to 24 eV.", "For light polarised across c, the ε₂ of the transitions between bands is already over 1 at 0.3 eV, the lowest energy that is looked at, so no onset is given.", "The absorption of a small sphere of it in water has no strong, clear peak between 0.5 and 5 eV, but rises to 117 μm² per μm³ by 5 eV. The sphere's plasmon needs ε₁ near −3.5 and a small ε₂.", "The remaining notes are on the crystal's structure and ground state.", "The magnetic order is undecided, since the lowest states are too close to rank with confidence."]}, "run_times": {"this_property": ["r²SCAN single point with independent-particle optics (10 atoms, 676 k-points, 338-point k-mesh for the optics, 187 bands, k·p interpolation between the k-points, spin-polarised): 99 s on 16 vCPUs (AMD EPYC)."]}}